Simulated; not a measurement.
{"formula": "Ca2ThSi8O20", "space_group": "I422", "property": "point defect", "of": {"defect": "N on O's site", "site": ["O", "16k", 0.0485, 0.2463, 0.3733]}, "method": {"name": "r²SCAN supercell at one k-point, searched from several starting structures in PBEsol, corrected for its size, and set against HSE06's band edges", "program": "VASP 6.6.1, with our DFT code for the band edges and the permittivity, and pydefect 0.10.1 for the correction", "known_error": "Twenty-four acceptors' levels were 0.26 eV from measured ones on average, and mostly too deep; formation energies were 0.5 eV off for Schottky and Frenkel pairs, nearly all in halides, and a like calculation of neutral oxygen vacancies was 0.8 eV off."}, "notes": ["Only the nearest neighbours are listed, so longer bonds may be left out.", "The remaining notes are on the crystal's structure and ground state.", "The gap in r²SCAN is typically 20 to 30% too narrow, by our tests."], "caution": "Some of these results are doubtful; see the notes after them.", "structure": {"cell": {"a": 7.478, "c": 15.041}, "sites": [["Ca", "4c", 0, 0.5, 0], ["Th", "2a", 0, 0, 0], ["Si", "16k", 0.1674, 0.2479, 0.6474], ["O", "8j", 0.2037, 0.7037, 0.25], ["O", "16k", 0.0485, 0.2463, 0.3733], ["O", "16k", 0.106, 0.2569, 0.9193]], "relaxed_in": "r²SCAN", "starting_structure": "a measured one from the Crystallography Open Database"}, "values": {"stable_charges": null, "transition_levels": null, "formation_energy_with_fermi_level_at_valence_band_top_eV": null, "formation_energy_with_fermi_level_in_mid_gap_eV": null}, "ground_state": {"method": "r²SCAN", "program": "our DFT code", "energy_above_hull_meV_per_atom": 0, "magnetic_order": "none"}, "notes_on_the_results": {"notes": ["Charges from +3 to −1 were calculated, in a supercell of 124 atoms whose images lie 10.6 Å apart. There, at one mean-value k-point, away from Γ, VASP relaxed 18 defect structures with PBEsol, and then, with r²SCAN, the best at each charge that the defect held. A relaxation stops, often at its first step in the second functional, once it is predicted to gain under 4 meV more in the first or 8 meV in the second, and that gain is counted. One that runs out of steps may have up to 50 meV left. The size correction (after Kumagai and Oba) uses a static permittivity of 6.1 to 7.1 by axis. Of three sites it is on the one that is lowest at a charge of −1, by 0.32 and 1.16 eV in PBEsol. Its other charges were started only there, and on another site its levels may differ.", "The band edges are HSE06's, by our DFT code, 6.8 eV apart. Aligned by the mean electrostatic potential, HSE06's valence-band top lies 0.83 eV below r²SCAN's, and its conduction-band bottom 0.35 eV above r²SCAN's, whose gap is 5.60 eV with the supercell's settings. These values leave out spin–orbit coupling, which hardly changes the ground state's gap. Unless it is said below, a deep level stays put while those edges move, so its depth changes by that edge's shift.", "The defect's levels aren't settled, since at a charge of +3 a run didn't finish or didn't settle.", "The study goes on without counting those runs of the defect, so none of the numbers below is settled. That leaves no calculated state at a charge of +3, though one there may be stable. It may lie far lower, so any formation energy below may be far too high, and any charge beyond those that were calculated is a guess. As the Fermi level rises through the gap, the defect's charge goes from +2 to 0, then −1. (+2/0) lies 0.61 eV above the valence-band top and 6.18 eV below the conduction-band bottom. It takes more than one electron at once (negative U), and there the charge +1 lies 0.14 eV higher. (0/−1) lies 2.61 eV above the valence-band top and 4.18 eV below the conduction-band bottom. A missing state could only deepen the acceptor level.", "At a charge of −1, it has 2 Si at 1.64 Å and 1 Ca at 2.43 Å, where O had 2 Si at 1.64 Å. At a charge of 0, with one unpaired electron and 77% of the atoms' spin on one N, it has 2 Si at 1.72 Å, where O had 2 Si at 1.64 Å. At a charge of +2, with one unpaired electron and 88% of the atoms' spin on one N and one O, it has 1 O at 1.41 Å and 2 Si at 1.72 to 1.81 Å, where O had 2 Si at 1.64 Å, and lies 0.5 Å off the site, and one O atom has moved 1.5 Å towards the defect's site.", "Formation energy, not settled: 1.62 eV with the Fermi level in mid-gap (1.18 eV at the valence-band top and −1.77 eV at the conduction-band bottom), under the conditions of growth that favour the defect most, with chemical potentials, counted from the elements at 0 K, of −1.03 eV for N and −3.68 eV for O, in equilibrium with N₂ gas at 1000 K and 1 bar, solid CaSiO₃ from the Materials Project, solid ThSiO₄ from the Materials Project and solid Si₂ON₂ from the Materials Project. Where the energy is below zero, the defect would form until it had moved the Fermi level.", "At a charge of 0 the defect can capture an electron from the conduction-band bottom, which frees 4.18 eV. Its luminescence isn't settled, since its levels aren't, so these numbers are only for information. The atoms then move, by 2.3 amu^½ Å in mass-weighted distance, and give 1.45 eV to phonons, so the emission peaks at 2.73 eV. Of that relaxation, 0.38 eV is the correction for the cell's size, mostly for the ions' polarisation beyond it. The motion and its forces are only those within the cell. By the forces that set off that motion, the phonons' mean energy is 89 meV, and so the Huang–Rhys factor is 16. That makes the band 0.85 eV wide at half its height in the cold, and 0.87 eV at 300 K. The two states' parabolas cross 1.3 eV up, which is the classical barrier to capture without light. Any error in HSE06's gap passes into these energies.", "(+2/0) lies inside r²SCAN's own valence band, and is in the gap only if it really stays put while that edge moves to HSE06's."]}, "run_times": {"this_property": ["Our DFT code, r²SCAN single point (31 atoms, 3×3×3 k-mesh): 19 s on 4 vCPUs (AMD EPYC).", "Our DFT code, HSE06 single point (31 atoms, 16 k-points): 49 s on 16 vCPUs (AMD EPYC).", "Our DFT code, r²SCAN single point with band energies (31 atoms, 75 k-points, bands at 4 k-points): 32 s on 4 vCPUs (AMD EPYC).", "Our DFT code, r²SCAN DFPT Γ-point phonons, permittivity and Born charges with their ground state (31 atoms, 3×3×3 k-mesh, further k-points of its own for the field's response): 73 s on 16 vCPUs (AMD EPYC).", "pydefect, finite-size charge corrections, 20 runs: 2 to 4 s each on 4 vCPUs, summing to 58 s.", "Its runs, timed or not, include those on the perfect crystal, and any on an element, but not those behind its hull of competing phases."]}}